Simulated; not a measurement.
{"formula": "CaTiN2", "space_group": "P4/nmm", "property": "dielectric response", "method": {"name": "r²SCAN perturbation theory, at 0 K", "program": "dft"}, "notes": ["In our tests on crystals that have gaps under 1.5 eV and no Pb or Bi, the electronic permittivity was up to 40% off.", "The indices and the reflectance, at normal incidence, hold well below the gap and above the vibrations, and the polarisability is by Clausius and Mossotti's relation. A single permittivity is a mean over directions, and the single index and the reflectance follow from the mean electronic permittivity. The principal indices are listed lowest first, and the birefringence is their spread.", "Tensors have x along a and y in the plane of a and b, and a Born tensor is that of the atom at its site's listed position, with a row for each direction of the field. An element's sites are numbered in the structure's order.", "The listed frequencies are harmonic, at Γ and transverse, with each degenerate set given once. Stability away from Γ wasn't calculated.", "The remaining notes are on the crystal's structure and ground state.", "A measured crystal that otherwise matches it is reported with a distortion to a lower symmetry, which the calculated one lacks.", "The gap in r²SCAN is typically 20 to 30% too narrow, by our tests."], "caution": "Some of these results are doubtful; see the notes after them.", "values": {"static_permittivity": 28.4, "electronic_permittivity": 7.39, "ionic_permittivity": 21.0, "refractive_index": 2.72, "principal_refractive_indices": [2.63, 2.762, 2.762], "birefringence": 0.132, "reflectance_below_the_gap": 0.214, "electronic_polarisability_Å3_per_formula_unit": 8.73, "static_permittivity_tensor": [[33.8, 0, 0], [0, 33.8, 0], [0, 0, 17.6]], "electronic_permittivity_tensor": [[7.63, 0, 0], [0, 7.63, 0], [0, 0, 6.92]], "born_charges_e": [{"site": "Ca", "mean": 2.54, "tensor": [[2.31, 0, 0], [0, 2.31, 0], [0, 0, 3.0]]}, {"site": "Ti", "mean": 4.38, "tensor": [[4.84, 0, 0], [0, 4.84, 0], [0, 0, 3.46]]}, {"site": "N1", "mean": -3.95, "tensor": [[-5.09, 0, 0], [0, -5.09, 0], [0, 0, -1.68]]}, {"site": "N2", "mean": -2.97, "tensor": [[-2.07, 0, 0], [0, -2.07, 0], [0, 0, -4.79]]}], "infrared_active_frequencies_cm-1": [129, 216, 258, 478, 577, 706], "permittivity_that_each_adds": [10.5, 2.32, 0.44, 6.5, 0.12, 1.11], "other_optical_frequencies_cm-1": [152, 229, 255, 309, 341, 365, 703, 846], "highest_polar_longitudinal_frequency_cm-1": 877}, "structure": {"origin_choice": 2, "cell": {"a": 3.779, "c": 7.528}, "sites": [["Ca", "2c", 0.25, 0.25, 0.3501], ["Ti", "2c", 0.25, 0.25, 0.9076], ["N", "2a", 0.75, 0.25, 0], ["N", "2c", 0.25, 0.25, 0.6638]], "relaxed_in": "r²SCAN", "starting_structure": "a calculated one from the Alexandria database"}, "ground_state": {"method": "r²SCAN", "program": "dft", "energy_above_hull_meV_per_atom": 0, "magnetic_order": "none"}, "notes_on_the_results": {"notes": ["The k-mesh may be coarse for the vibrations. It wasn't refined further, since a small error in their forces would change the static permittivity by under 4%.", "The least direct gap is only 1.18 eV in r²SCAN, whose gaps are usually too narrow, so the electronic permittivity and the figures that grow with it may be too large. In our tests r²SCAN's ε∞ was 7% above measurement in GaAs, but 29% in Cu₂O, whose band edge has d states.", "Of the 21.0 that the ions add to the mean permittivity, 10.5 comes from the vibration at 129 cm⁻¹ (kinetic energy 65% Ca, 19% Ti and 16% N), 6.50 from that at 478 cm⁻¹ (69% N and 31% Ti) and 2.32 from that at 216 cm⁻¹ (61% Ca, 24% N and 14% Ti). The polar vibrations' mean frequency, weighted by what each adds and taken over inverse squares, is 172 cm⁻¹.", "The lowest optical vibration's kinetic energy is 65% Ca, 19% Ti and 16% N, and the highest one's 81% N and 19% Ti.", "The structure's symmetry forbids piezoelectricity."], "on_the_method": {"known_error": "In our tests against measurements, in r²SCAN, electronic permittivities over 5, in transition metals' compounds, were typically 16% too high (12 crystals), and static ones from 20 to 40 were 16% off (20, mostly measured at room temperature)."}}, "run_times": {"this_property": ["r²SCAN DFPT Γ-point phonons, permittivity and Born charges with their ground state (8 atoms, 192 k-points, further k-points of its own for the field's response): 32 s on 16 vCPUs (AMD EPYC)."]}}